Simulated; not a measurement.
{"formula": "AlPoCl", "space_group": "Pnnm", "property": "refractive index and optical absorption", "method": {"name": "r²SCAN+rVV10 by independent particles, moved to HSE06's gap, without excitons, local fields, phonons or spin–orbit coupling", "program": "dft", "known_error": "In our tests on 54 crystals with direct gaps over 1.2 eV, it missed the refractive index measured below the gap by 3% on average, while Abbe numbers were about a quarter too high, and absorption near the edge was often only half the measured."}, "notes": ["Local fields would lower the index and the absorption most for light polarised perpendicular to its layers. In our tests on four layered semiconductors, that index less the one within the layers was 0.2 to 0.6 too high, so a large birefringence may be half the real one, and a small one many times too small or of the wrong sign. If p, d or f levels of Po form a band edge, spin–orbit coupling mixes them, which can shrink the spread between polarisations.", "The onsets share the error of HSE06's gap. We have no test against measurement on compounds of Po or At, and in our tests on 56 of Tl, Pb or Bi, HSE06 without spin–orbit coupling missed the measured gap by 0.5 eV on average, and was usually too wide.", "The remaining notes are on the crystal's structure and ground state.", "Nearly all the compounds of Po from which the hull is built are copies of like elements' compounds, so a missing competing phase is likelier than usual.", "Without spin–orbit coupling, the gap in r²SCAN+rVV10 of a compound of Pb, Bi or Po can be far wider than the real one, as it is in PbTe and Bi₂Te₃.", "With spin–orbit coupling a gap in r²SCAN+rVV10 is usually too narrow, so it needn't be nearer the real one than the gap without."], "caution": "Some of these results are doubtful; see the notes after them.", "values": {"refractive_index_at_long_wavelengths": 2.37, "electronic_permittivity": 5.6, "refractive_index_at_589_nm": 2.53, "refractive_index_at_589_nm_by_polarisation": {"along a": 2.48, "along b": 2.35, "along c": 2.75}, "birefringence_at_long_wavelengths": 0.276, "birefringence_at_589_nm": 0.401, "abbe_number": 10, "onset_of_direct_absorption_at_1_per_μm_eV": 3.06, "onset_above_band_gap_eV": 0.04, "onset_of_direct_absorption_at_10_per_μm_eV": 3.64, "direct_absorption_at_589_nm_per_μm": 0, "efficiency_of_an_ideal_solar_cell_0.5_μm_thick_by_direct_absorption_percent": 3.8}, "structure": {"cell": {"a": 5.969, "b": 14.698, "c": 4.211}, "sites": [["Al", "4g", 0.0298, 0.1828, 0], ["Po", "4g", 0.243, 0.3474, 0], ["Cl", "4g", 0.2613, 0.0719, 0]], "relaxed_in": "r²SCAN+rVV10", "starting_structure": "a guess, made by putting other elements into another crystal's structure, with its cell estimated from like compounds, by learned potentials and a fit to DFT's volumes"}, "ground_state": {"method": "r²SCAN+rVV10", "program": "dft", "energy_above_hull_meV_per_atom": 5, "magnetic_order": "none"}, "notes_on_the_results": {"notes": ["Every transition is moved up by 0.30 eV, which makes the least direct gap 3.03 eV, as in HSE06. That is also its band gap.", "The transition across r²SCAN+rVV10's least direct gap, at Γ, is allowed: its Kane energy 2|p|²/m is 6.59 eV, as a mean over polarisations (0.00 along a, 0.00 along b and 20 along c).", "Some polarisation reaches 1 per μm at 3.03 eV, and at 3.53 eV all of them do, a spread of 0.50 eV. By axis, it is first reached at 3.53 eV along a, 3.46 eV along b and 3.03 eV along c.", "Up to 10 eV, the mean ε₂, smoothed by 0.1 eV, has peaks of 9.4 at 4.9 eV and 12 at 5.6 eV.", "Sunlight (AM1.5G) offers 1.7 mA/cm² above the band gap of 3.03 eV, of which a film 500 nm thick on a mirror, with no reflection at its front, absorbs 1.5. With only the radiative loss of a perfect absorber with that gap, a film's efficiency would be 3.8%.", "Spin–orbit coupling, which is left out, narrows the least direct gap by 0.64 eV, and may move the onsets by as much. The Abbe number would be lower, with the edge so near to blue light. A solar cell's efficiency could be far from this one."]}, "run_times": {"this_property": ["HSE06 single point with band energies (12 atoms, 24 k-points, bands at 4 k-points): 18 s on 16 vCPUs (AMD EPYC).", "r²SCAN+rVV10 single point with independent-particle optics, 2 runs (12 atoms, 48 k-points): 46 s (1 k-point for the optics, 28 empty bands) and 15 min (65 empty bands, k·p interpolation between the k-points) on 4 vCPUs (Intel Xeon).", "Together these used 66 vCPU-minutes."]}}